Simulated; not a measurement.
{"layers_of": "O", "formula": "O", "series": "Only the coverage changes.", "face": "ε-TaN(10-11)", "about": "Part of a network of reactions for the thermal atomic layer deposition of TaN on itself. The slab was cut from the crystal at rev-vdW-DF2's lattice (a = 5.210, c = 2.913 Å), and is 9.2 Å thick, with its lowest 58% of atoms held and N outermost. In rev-vdW-DF2 it had the lowest surface energy of 12 endings with the film's own formula, of 4 low-index faces that aren't polar, each in its smallest cell. In rev-vdW-DF2's tests of this slab with Cl, CO and an adatom, a finer k-mesh than the energies' moved an energy of adsorption by up to 0.02 eV (0.7%), a wider cell (where the site was the same) by 0.006 eV (0.3%), and more held layers by 0.03 eV (1.1%), where the percentages are of those energies' mean size. Vibrations are taken on a rigid slab, so by the reduced mass the stretch of a bond to one of its N, other than H's, can be a quarter or more too low. The film is taken to be this form of the crystal, though it may grow in another, or be amorphous.", "method": "Plane-wave PAW DFT in our DFT code. rev-vdW-DF2 made the structures and vibrations, from starts that learned potentials proposed, and r²SCAN+rVV10, optB88-vdW and RPBE are single points on those structures. optB88-vdW is close kin to rev-vdW-DF2, so their agreement shows little. RPBE has no dispersion, so it binds large fragments too weakly, to the slab and to each other. A star marks what is adsorbed. Energies are electronic, with no zero-point energy unless they say so. PET-MAD ran with D3 dispersion. The slab is Ta48N48, with its lowest 56 atoms held, in a cell of 1.12 nm² by 25 Å, with a dipole correction. Its k-mesh is 2×2 shifted for structures and 3×3 shifted for energies, which are extrapolated from a Gaussian smearing of 0.2 eV. Each energy had a search for lower electronic states. rev-vdW-DF2's also tested for a magnet, and the other methods have spin only where it found one. Each layer is the lowest that was found with every copy whole and touching the slab, and with no atom of the slab over about 1.8 Å from its site. It has to repeat with the cell, so an order that doesn't fit is missed. Copies may not come within bonding distance, of about 1.25 single bonds, except by metal, Si or B atoms, or as bare P. Nothing here tests a layer against breaking up, or against a compound of the film.", "known_errors": ["Against 9 binding energies of H, O and small molecules on Ru, Rh and Ir, derived from measurements, the mean absolute error was 0.33 eV (29% of the mean size) in rev-vdW-DF2, 0.49 (43%) in r²SCAN+rVV10, 0.33 (29%) in optB88-vdW and 0.29 (25%) in RPBE. In rev-vdW-DF2, all of them were too strong. RPBE's error is mostly that of NH₃ and two alkanes, which it binds too weakly or not at all. In rev-vdW-DF2, 7 differences between them of over 0.2 eV (0.61 on average) were 25% off, and 100% had the right sign. So rev-vdW-DF2 missed our pass mark (0.2 eV and 25%, with differences under 50% off and 85% right in sign). Trends between faces are barely tested. No measured case had a halogen, a precursor or a large ligand, or was on Mo or a compound.", "Against the 7 densest layers seen in vacuum on Ru and Rh, the mean absolute error was 0.10 of a layer (17% of the mean size) in rev-vdW-DF2, 0.14 (23%) in r²SCAN+rVV10, 0.10 (17%) in optB88-vdW and 0.08 (14%) in RPBE. Ours end where one more molecule binds by under 30 kT, partly at assumed temperatures, and Cl's and Br's were 56% and 31% too dense in rev-vdW-DF2, though slow sticking may limit the measured ones. Against 2 measured falls of binding with coverage on Ru, the mean absolute error was 0.18 eV (41% of the mean size) in rev-vdW-DF2, 0.15 (34%) in r²SCAN+rVV10, 0.18 (40%) in optB88-vdW and 0.07 (16%) in RPBE. So rev-vdW-DF2 met our pass mark (20% in the layers, and 0.2 eV and 50% in the falls). No measured case was of a large ligand, or on Mo or a compound.", "For 42 random fragments and faces, a search twice as long from another seed differed by 0.010 eV a copy on average over 216 counts (4% of their mean change with coverage), and 0.24 at worst, where no atom of the slab had moved by over 0.8 Å. Where one had, it was 0.037 eV a copy on average over 69 counts (11% of their mean change with coverage), and 0.23 at worst.", "In 54 random cases with no spin in the narrower cells, VASP's r²SCAN+rVV10 gave the changes in a copy's mean energy with coverage within 0.011 eV of this program's on average (2.4% of their mean size), and 0.05 eV at worst."], "search": "At each count the learned potential PET-MAD began 64 to 112 relaxations, of ordered and random arrangements and of changes to the lowest. Another learned potential also ranked the lowest, with short anneals. DFT relaxed up to 5 of each count, and a lower one may exist.", "reaction": "½ O2(g) → O*", "how_to_read": "A further copy's energy is the mean for those added since the row before. Structures have z from the clean slab's highest atom. Only the last listed copy vibrates, with everything else still, and it needn't be a typical one.", "clean_face_in_rev-vdW-DF2": {"sides_Å": [[10.74, 0.0], [0.0, 10.42]], "repeats_of_its_smallest_cell": 4, "work_function_eV": 4.28, "highest_atoms_Å": "N 3.90 6.23 -2.36; N 9.27 8.84 -2.36; N 3.90 1.02 -2.36; N 9.27 3.63 -2.36; N 3.04 3.61 -1.82; N 8.41 6.21 -1.82; N 3.04 8.82 -1.82; N 8.41 1.00 -1.82; Ta 4.98 2.63 -1.22; Ta 10.35 5.23 -1.22; Ta 4.98 7.84 -1.22; Ta 10.35 0.02 -1.22; Ta 1.49 2.60 -0.89; Ta 6.86 5.21 -0.89; Ta 1.49 7.81 -0.89; Ta 6.86 0.00 -0.89; N 1.63 5.80 -0.83; N 7.01 8.41 -0.83; N 1.64 0.59 -0.83; N 7.01 3.20 -0.83; Ta 3.73 5.24 -0.56; Ta 9.10 7.85 -0.56; Ta 3.73 0.03 -0.56; Ta 9.10 2.64 -0.56; N 10.74 3.59 0.00; N 5.37 6.20 0.00; N 10.74 8.80 0.00; N 5.37 0.99 0.00"}, "layers": [{"copies": 1, "per_nm²": 0.9, "each_further_copy_eV": {"rev-vdW-DF2": -4.71, "r²SCAN+rVV10": -4.91, "optB88-vdW": -4.79, "RPBE": -4.27, "range": "0.64 eV, 14% of their mean size (0.20 eV without RPBE)", "signs": "agree"}, "in_rev-vdW-DF2": {"copies_by_their_bonds": {"O to 2 Ta": 1}, "bonds_to_the_slab_Å": {"O–Ta": "1.92 to 2.03"}, "mean_bader_charge_e": -1.14, "work_function_eV": 4.43, "largest_move_of_a_slab_atom_Å": 0.08, "the_last_copy's_wavenumbers_cm-1": "238 439 612", "structure_Å": "O 4.28 8.85 0.46"}}, {"copies": 4, "per_nm²": 3.6, "each_further_copy_eV": {"rev-vdW-DF2": -4.63, "r²SCAN+rVV10": -4.81, "optB88-vdW": -4.71, "RPBE": -4.18, "range": "0.63 eV, 14% of their mean size (0.18 eV without RPBE)", "signs": "agree"}, "mean_of_all_copies_eV": {"rev-vdW-DF2": -4.65, "r²SCAN+rVV10": -4.84, "optB88-vdW": -4.73, "RPBE": -4.2}, "in_rev-vdW-DF2": {"copies_by_their_bonds": {"O to 2 Ta": 4}, "bonds_to_the_slab_Å": {"O–Ta": "1.91 to 2.04"}, "to_the_nearest_other_copy_Å": "5.21", "mean_bader_charge_e": -1.13, "work_function_eV": 4.91, "largest_move_of_a_slab_atom_Å": 0.11, "the_last_copy's_wavenumbers_cm-1": "234 431 626", "structure_Å": "O 4.25 3.60 0.45; O 4.25 8.80 0.45; O 9.62 0.99 0.45; O 9.62 6.20 0.45"}}, {"copies": 6, "per_nm²": 5.4, "each_further_copy_eV": {"rev-vdW-DF2": -3.54, "r²SCAN+rVV10": -3.82, "optB88-vdW": -3.61, "RPBE": -2.94, "range": "0.88 eV, 25% of their mean size (0.28 eV without RPBE)", "signs": "agree"}, "mean_of_all_copies_eV": {"rev-vdW-DF2": -4.28, "r²SCAN+rVV10": -4.5, "optB88-vdW": -4.36, "RPBE": -3.78}, "in_rev-vdW-DF2": {"copies_by_their_bonds": {"O to 2 Ta": 4, "O to 3 Ta": 2}, "bonds_to_the_slab_Å": {"O–Ta": "1.91 to 2.27"}, "to_the_nearest_other_copy_Å": "2.43 to 4.50", "mean_bader_charge_e": -1.12, "work_function_eV": 5.27, "largest_move_of_a_slab_atom_Å": 0.18, "the_last_copy_is_bonded": "O to 3 Ta", "the_last_copy's_wavenumbers_cm-1": "312 521 557", "structure_Å": "O 9.96 6.54 0.44; O 9.97 1.33 0.44; O 4.20 3.52 0.44; O 4.20 8.73 0.44; O 8.56 9.78 0.17; O 8.56 4.57 0.17"}}, {"copies": 8, "per_nm²": 7.1, "mean_of_all_copies_eV": {"rev-vdW-DF2": -4.01, "r²SCAN+rVV10": -4.24, "optB88-vdW": -4.09, "RPBE": -3.48}, "in_rev-vdW-DF2": {"copies_by_their_bonds": {"O to 3 Ta": 5, "O to 2 Ta": 3}, "bonds_to_the_slab_Å": {"O–Ta": "1.87 to 2.33"}, "to_the_nearest_other_copy_Å": "2.36 to 2.82", "mean_bader_charge_e": -1.14, "work_function_eV": 5.1, "largest_move_of_a_slab_atom_Å": 1.44, "the_last_copy_is_bonded": "O to 3 Ta", "the_last_copy's_wavenumbers_cm-1": "381 479 641", "structure_Å": "O 4.56 9.11 0.44; O 5.13 4.26 0.30; O 9.96 1.16 0.48; O 7.78 6.60 0.87; O 3.46 7.04 0.15; O 3.35 2.07 0.17; O 8.53 9.67 0.15; O 8.96 4.53 0.20"}}, {"copies": 12, "per_nm²": 10.7, "mean_of_all_copies_eV": {"rev-vdW-DF2": -3.59, "r²SCAN+rVV10": -3.78, "optB88-vdW": -3.69, "RPBE": -3.11}, "in_rev-vdW-DF2": {"copies_by_their_bonds": {"O to 2 Ta": 6, "O to 3 Ta": 5, "O to 1 N and 2 Ta": 1}, "bonds_to_the_slab_Å": {"O–N": "1.43", "O–Ta": "1.85 to 2.56"}, "to_the_nearest_other_copy_Å": "2.43 to 2.92", "mean_bader_charge_e": -1.08, "work_function_eV": 5.67, "largest_move_of_a_slab_atom_Å": 1.43, "the_last_copy_is_bonded": "O to 3 Ta", "the_last_copy's_wavenumbers_cm-1": "358 412 630", "structure_Å": "O 4.36 8.67 0.68; O 1.91 3.73 1.00; O 7.58 1.32 0.74; O 10.49 6.38 0.24; O 1.38 8.69 0.80; O 8.68 9.58 0.09; O 2.61 0.92 1.34; O 10.25 1.31 0.68; O 4.42 3.18 0.48; O 7.84 6.61 0.71; O 3.10 6.64 0.24; O 8.92 4.28 0.20"}}, {"copies": 14, "per_nm²": 12.5, "mean_of_all_copies_eV": {"rev-vdW-DF2": -3.47, "r²SCAN+rVV10": -3.65, "optB88-vdW": -3.59, "RPBE": -3.04}, "in_rev-vdW-DF2": {"copies_by_their_bonds": {"O to 2 Ta": 9, "O to 3 Ta": 3, "O to 1 N and 1 Ta": 1, "O to 1 Ta": 1}, "bonds_to_the_slab_Å": {"O–N": "1.43", "O–Ta": "1.73 to 2.25"}, "to_the_nearest_other_copy_Å": "2.45 to 2.77", "mean_bader_charge_e": -1.06, "work_function_eV": 6.23, "largest_move_of_a_slab_atom_Å": 1.7, "the_last_copy_is_bonded": "O to 1 Ta", "the_last_copy's_wavenumbers_cm-1": "182 248 911", "structure_Å": "O 4.42 8.40 0.50; O 8.81 4.15 0.22; O 2.14 3.62 0.87; O 8.12 0.84 0.76; O 10.17 6.34 0.52; O 1.74 8.72 1.03; O 9.39 8.97 0.32; O 5.70 0.48 0.91; O 2.70 0.89 1.20; O 10.42 1.83 1.23; O 4.70 3.43 0.39; O 7.38 6.31 1.03; O 2.79 6.26 0.96; O 6.61 3.90 2.14"}}, {"copies": 15, "per_nm²": 13.4, "mean_of_all_copies_eV": {"rev-vdW-DF2": -3.25, "r²SCAN+rVV10": -3.43, "optB88-vdW": -3.35, "RPBE": -2.74}, "in_rev-vdW-DF2": {"copies_by_their_bonds": {"O to 2 Ta": 7, "O to 3 Ta": 3, "O to 4 Ta": 3, "O to 1 N and 1 Ta": 2}, "bonds_to_the_slab_Å": {"O–N": "1.42 to 1.44", "O–Ta": "1.83 to 2.40"}, "to_the_nearest_other_copy_Å": "2.40 to 2.97", "copies_under_a_slab_atom": 1, "mean_bader_charge_e": -1.06, "work_function_eV": 6.16, "largest_move_of_a_slab_atom_Å": 1.06, "the_last_copy_is_bonded": "O to 2 Ta", "the_last_copy's_wavenumbers_cm-1": "295 481 656", "structure_Å": "O 4.88 7.94 0.75; O 2.13 4.04 0.90; O 10.39 6.86 0.14; O 4.80 4.20 0.25; O -0.38 10.49 0.73; O 5.13 9.76 -1.21; O 6.25 6.14 -1.70; O 3.14 1.98 0.19; O 7.56 6.66 0.92; O 7.88 9.40 1.01; O 7.84 4.17 1.09; O 10.36 2.00 -1.21; O 8.04 1.48 0.70; O 2.30 6.82 1.18; O 2.47 9.42 0.90"}}, {"copies": 16, "per_nm²": 14.3, "mean_of_all_copies_eV": {"rev-vdW-DF2": -3.11, "r²SCAN+rVV10": -3.27, "optB88-vdW": -3.19, "RPBE": -2.59}, "in_rev-vdW-DF2": {"copies_by_their_bonds": {"O to 2 Ta": 7, "O to 4 Ta": 4, "O to 1 N and 1 Ta": 3, "O to 3 Ta": 2}, "bonds_to_the_slab_Å": {"O–N": "1.41 to 1.45", "O–Ta": "1.82 to 2.54"}, "to_the_nearest_other_copy_Å": "2.39 to 3.00", "copies_under_a_slab_atom": 2, "mean_bader_charge_e": -1.03, "work_function_eV": 6.26, "largest_move_of_a_slab_atom_Å": 1.05, "the_last_copy_is_bonded": "O to 2 Ta", "the_last_copy's_wavenumbers_cm-1": "296 475 681", "structure_Å": "O 4.89 7.93 0.75; O 2.13 3.96 1.00; O 10.40 5.21 0.72; O 10.56 7.31 -1.04; O 4.84 4.19 0.26; O -0.28 10.38 0.80; O 5.12 9.71 -1.24; O 6.16 6.04 -1.68; O 3.20 1.97 0.22; O 7.70 6.62 0.83; O 8.03 9.39 0.80; O 7.84 4.10 1.10; O 10.40 2.04 -1.10; O 7.96 1.41 0.76; O 2.29 6.84 1.20; O 2.52 9.42 0.88"}}, {"copies": 20, "per_nm²": 17.9, "mean_of_all_copies_eV": {"rev-vdW-DF2": -2.65, "r²SCAN+rVV10": -2.79, "optB88-vdW": -2.74, "RPBE": -2.16}, "in_rev-vdW-DF2": {"copies_by_their_bonds": {"O to 2 Ta": 6, "O to 3 Ta": 6, "O to 1 N and 1 Ta": 4, "O to 4 Ta": 2, "O to 1 N and 2 Ta": 2}, "bonds_to_the_slab_Å": {"O–N": "1.31 to 1.45", "O–Ta": "1.79 to 2.50"}, "to_the_nearest_other_copy_Å": "2.29 to 2.64", "copies_under_a_slab_atom": 2, "mean_bader_charge_e": -0.98, "work_function_eV": 6.27, "largest_move_of_a_slab_atom_Å": 1.76, "the_last_copy_is_bonded": "O to 1 N and 2 Ta", "the_last_copy's_wavenumbers_cm-1": "356 383 746", "structure_Å": "O 7.05 7.17 1.57; O 4.74 4.54 -0.19; O 6.25 6.20 -1.70; O 8.73 9.59 -0.10; O 6.84 4.29 1.71; O 8.24 5.73 -0.02; O 2.02 6.74 1.38; O 5.55 2.19 0.88; O 2.21 3.93 0.90; O 2.63 9.23 0.90; O 4.95 -0.04 1.15; O 9.71 8.63 1.87; O 3.24 1.86 0.16; O 10.30 6.98 0.13; O 7.92 1.24 0.77; O 0.71 3.98 -1.78; O 0.04 3.03 0.79; O 10.70 0.11 1.06; O 10.45 1.93 -1.28; O 4.53 6.29 1.56"}}, {"copies": 24, "per_nm²": 21.4, "mean_of_all_copies_eV": {"rev-vdW-DF2": -2.35, "r²SCAN+rVV10": -2.47, "optB88-vdW": -2.42, "RPBE": -1.83}, "in_rev-vdW-DF2": {"copies_by_their_bonds": {"O to 2 Ta": 7, "O to 1 N and 1 Ta": 6, "O to 3 Ta": 4, "O to 4 Ta": 3, "O to 1 N and 2 Ta": 2, "O to 1 N and 4 Ta": 1, "O to 1 N and 3 Ta": 1}, "bonds_to_the_slab_Å": {"O–N": "1.31 to 1.56", "O–Ta": "1.80 to 2.63"}, "to_the_nearest_other_copy_Å": "2.23 to 2.67", "copies_under_a_slab_atom": 4, "mean_bader_charge_e": -0.94, "work_function_eV": 6.4, "largest_move_of_a_slab_atom_Å": 1.55, "the_last_copy_is_bonded": "O to 1 N and 3 Ta", "the_last_copy's_wavenumbers_cm-1": "375 483 647", "structure_Å": "O 4.48 8.08 0.77; O 2.44 9.45 0.95; O 5.35 2.52 1.02; O 8.45 9.37 -0.32; O 3.19 1.89 0.14; O 8.04 1.12 1.07; O 2.06 6.82 1.19; O 7.90 6.12 1.74; O 5.60 6.25 1.38; O 4.82 4.55 -0.21; O -0.23 10.60 0.90; O 2.19 4.00 0.81; O 10.27 7.23 -0.22; O 7.83 3.64 1.34; O 10.33 1.92 -1.21; O 9.84 8.63 1.79; O 0.16 2.69 1.04; O 10.36 4.99 0.95; O 7.10 8.80 1.71; O 5.42 9.80 -1.07; O 4.89 0.23 1.27; O 6.25 6.29 -1.36; O 0.79 3.94 -1.89; O 8.36 5.73 -0.56"}}], "denser_layers": "With 25 copies PET-MAD's relaxations left no such layer: two copies came within bonding distance (27 starts); one of the slab's atoms left its site (5 starts). DFT didn't try that count. ", "unevenness": "In rev-vdW-DF2 these counts lie above patches of a thinner and a denser layer: 15 (0.65 eV a cell), 16 (0.51 eV a cell). Either the copies gather into islands, or the denser layer rebuilds the face, or the cell or the search missed a lower arrangement.", "lower_structures": ["In rev-vdW-DF2, with 24 in the cell, a start in which one of the slab's atoms left its site ended 7.18 eV a cell lower, so that layer is at best metastable."], "whether_the_methods_agree_on_further_copies": {"margin_eV": 0.05, "on_each_member's_sign": {"agree": 3, "disagree": 0}, "on_each_pair's_order": {"agree": 3, "disagree": 0}}, "doubts": ["Some of these results are doubtful; see the notes after them."], "notes_on_the_results": {"doubts": ["With 20, 24 in the cell, the vibrating copy is bonded to a light atom of the slab, which is held still. By the reduced mass that can put the bond's stretch a quarter or more too low.", "With 8, 12, 14, 15, 16, 20, 24 in the cell, atoms of the slab move by up to 1.8 Å, which the listed structures don't show. So those energies include a lifting of atoms or a rebuilding of the face, which wasn't searched for itself. They can lie several eV a cell above the lowest, so no further copy's energy is listed between such a row and the next.", "With 14 in the cell, the slab's top atoms have slid sideways together, by up to 0.5 Å. Whether a thicker slab would do so wasn't tested."]}, "run_times": ["a search for a fragment's layers with the learned potential PET-MAD (122 atoms): 3,990 s on 16 vCPUs (Intel Xeon).", "anneals by molecular dynamics, and relaxations with a learned potential, and not DFT, 10 runs (97 to 120 atoms): 105 to 217 s each on one shared H100.", "relaxations with a learned potential, and not DFT, 10 runs (97 to 120 atoms): 1 to 3 s each on one shared H100.", "rev-vdW-DF2 relaxation of a slab in our DFT code, 38 runs (96 to 120 atoms): 71 to 808 s each on 16 vCPUs (AMD EPYC, Intel Xeon).", "rev-vdW-DF2 single point on a slab in our DFT code, with a search for lower electronic states, 12 runs (96 to 120 atoms): 51 to 2,174 s each on 16 vCPUs (AMD EPYC, Intel Xeon).", "r²SCAN+rVV10 single point on a slab in our DFT code, with a search for lower electronic states, 11 runs (96 to 120 atoms): 287 to 865 s each on 16 vCPUs (AMD EPYC, Intel Xeon).", "optB88-vdW single point on a slab in our DFT code, with a search for lower electronic states, 11 runs (96 to 120 atoms): 75 to 226 s each on 16 vCPUs (AMD EPYC, Intel Xeon).", "RPBE single point on a slab in our DFT code, with a search for lower electronic states, 11 runs (96 to 120 atoms): 68 to 258 s each on 16 vCPUs (AMD EPYC, Intel Xeon).", "rev-vdW-DF2 force constants of an adsorbate by finite differences in our DFT code, 10 runs (97 to 120 atoms): 146 to 474 s each on 16 vCPUs (AMD EPYC, Intel Xeon)."]}